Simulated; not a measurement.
{"formula": "K3CuSn4", "space_group": "Pmmn", "property": "orbital make-up of the electronic states", "method": {"name": "r²SCAN, with Löwdin's projections of the states", "program": "our DFT code", "known_error": "In our tests on 61 crystals, our DFT code and VASP agreed within 0.05 eV on a centre and 1 point on a share nine times in ten, but another choice of orbitals often changes a share by 10 to 60% of itself, and typically moves a centre by 0.1 eV, or by 0.3 for an early metal's d and 0.7 for a metal's p."}, "notes": ["Our DFT code projects the states on free atoms' orbitals, made orthogonal by Löwdin's method, and our own script averages over energy, so counts and shares are approximate.", "A shell's centre is the mean energy of the middle 80% of its filled states, over all its element's atoms, and its marks are the means around their 10% and 90% points. Its count includes its share of the bonds, so a formally empty shell has one too.", "Energies are from the valence-band top, and states are counted down to −12 eV, or −17 for K 3p, Sn 5s and Sn 5p. A shell may have gaps between its marks, so its centre is a mean and needn't be a level. Weight in a distant band can pull a mark far out, and the centre too.", "The shares of the highest filled and the lowest empty state are means over any states that are degenerate with them. Those within 0.3 eV can differ, since a flatter band nearby can outweigh that state.", "The rest of the states lies in shells that aren't named, such as most elements' outer s, or in no orbital, as between the atoms. Most metals' empty p shells aren't projected on, so their neighbours' counts and shares take in part of that weight.", "These states are calculated without spin–orbit coupling, which would split Sn 5p.", "The remaining notes are on the crystal's structure and ground state.", "In an intermetallic compound, boride, carbide or silicide of a transition metal, the gap in r²SCAN can be too wide as well as too narrow."], "structure": {"origin_choice": 2, "cell": {"a": 7.041, "b": 12.676, "c": 6.352}, "sites": [["K", "2a", 0.25, 0.25, 0.0506], ["K", "4e", 0.25, 0.0074, 0.6617], ["Cu", "2b", 0.25, 0.75, 0.8124], ["Sn", "4e", 0.25, 0.6302, 0.1555], ["Sn", "4f", 0.5325, 0.25, 0.5301]], "relaxed_in": "r²SCAN", "starting_structure": "a calculated one from the Alexandria database"}, "values": {"filled_shells": {"K 3p": {"electrons_per_atom": 6.0, "centre_eV": -14.92, "lower_mark_eV": -15.1, "upper_mark_eV": -14.8}, "Cu 3d": {"electrons_per_atom": 9.8, "centre_eV": -2.42, "lower_mark_eV": -2.7, "upper_mark_eV": -1.6}, "Sn 5s": {"electrons_per_atom": 1.6, "centre_eV": -6.29, "lower_mark_eV": -9.5, "upper_mark_eV": -2.4}, "Sn 5p": {"electrons_per_atom": 2.9, "centre_eV": -1.66, "lower_mark_eV": -5.8, "upper_mark_eV": -0.4}}, "shares_within_0.3_eV_of_the_valence_band_top_percent": {"Sn 5p": 81, "Sn 5s": 7, "Cu 3d": 7, "the rest": 5}, "shares_within_0.3_eV_of_the_conduction_band_bottom_percent": {"Sn 5p": 76, "Sn 5s": 2, "Cu 3d": 1, "the rest": 21}, "shares_of_the_highest_filled_state_percent": {"Sn 5p": 90, "Cu 3d": 3, "Sn 5s": 2, "the rest": 5}, "shares_of_the_lowest_empty_state_percent": {"Sn 5p": 75, "Sn 5s": 2, "Cu 3d": 1, "the rest": 22}}, "ground_state": {"method": "r²SCAN", "program": "our DFT code", "energy_above_hull_meV_per_atom": 2, "magnetic_order": "none"}, "notes_on_the_results": {"notes": ["The highest energy at which K 3p holds most of the states is −14.77 eV, and the next band begins 5.05 eV above that."]}, "run_times": {"this_property": ["Our DFT code, r²SCAN single point with density of states (16 atoms, 60 k-points, 360-point k-mesh for the density of states): 80 s on 16 vCPUs (Intel Xeon)."]}}